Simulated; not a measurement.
{"material": "amorphous SiO₂/largely crystalline HfO₂ with an oxide layer of 75% Nb and 25% Y", "family": "dipole layers between amorphous silica and largely crystalline hafnia", "design": {"dopant": "Y", "codopant": "Nb", "share": 75}, "added_cations_1e14_per_cm2": {"Nb": 5.44, "Y": 1.81}, "method": "Learned potentials made this structure. NEP89 quenched the two films, and PET-MAD relaxed them, and then, with every mass set to 25 u, melted the middle of the stack at 5000 K, held it at 3200 K for 4.5 ps, cooled it to 1400 K in 9 ps and then to 100 K, and relaxed it. r²SCAN at 500 eV (PAW, Γ point, dipole correction) then relaxed it for up to 12 steps, towards 0.12 eV/Å. Atoms tagged 0 stayed where the potentials put them, and those tagged 2 moved as one body. The undoped stacks' and crystalline oxides' values were calculated beforehand in the DFT code, with the same PAW files. A threshold shift is the vacuum step of a blank, which is the same stack with a layer of HfO₂, less this stack's.", "check_against_measurements": "This method missed its check: for six elements, differences between mean shifts were 0.32 V off, where 0.25 was allowed and predicting no change gives 0.44. That supports a large change's direction, and not its size. The other quantities are unchecked. No measured shift was compared for Nb. Measured with Y alone, in other stacks: −0.14 V for 0.1 nm of its oxide, and −0.22 V for 0.7 nm (Zheng et al., IEEE Transactions on Electron Devices, 2022).", "limits": "There is no silicon channel, gate metal or fixed charge, and the layer was put at the interface by hand. The potentials have no explicit long-range electrostatics. PET-MAD's energies favour large dipoles more than r²SCAN's do, so it probably exaggerates differences between layers. The slab's free faces can set its gap. The melt's height is fixed by an assumed volume for each oxide, which the added thickness mostly repeats.", "note": "This is one small glass. Its step scatters from glass to glass by 0.6 to 1.2 V, depending on the layer, so only the mean of many is a prediction. A state's shares are as the DFT code divides it among the atoms, and another division would give other shares.", "zero_of_the_shifts": "The blank only adds HfO₂ to HfO₂, which should shift nothing, yet its vacuum step lies 0.26 ± 0.05 V from that of the stack with no layer, for an unknown cause. So the zero of these shifts is unsure by about that much, and those from the blank were mostly more negative than the measured ones. This layer's mean shift is negative from the blank and positive from the stack with no layer, so the calculation doesn't show which way it moves a threshold.", "threshold_shift_of_all_cells_V": {"mean": -0.268, "standard_error": 0.062, "cells": 126, "mean_from_the_stack_with_no_layer": 0.007}, "r2SCAN": {"vacuum_step_hafnia_less_silica_eV": -0.326, "slab_gap_eV": 3.036, "highest_filled_state_shares": {"Si": 0.0, "O": 0.95, "Hf": 0.05, "Nb": 0.0, "Y": 0.0}, "lowest_empty_state_shares": {"Si": 0.0, "O": 0.31, "Hf": 0.02, "Nb": 0.66, "Y": 0.01}, "threshold_shift_V": -0.915, "largest_force_left_eV_per_angstrom": 0.089, "dopants": {"Nb": {"effective_coordination_number": 4.55, "oxygen_bond_angstrom": 1.918, "share_of_its_oxygens_on_Si": 0.35, "share_of_its_oxygens_on_Hf": 0.42}, "Y": {"effective_coordination_number": 4.88, "oxygen_bond_angstrom": 2.266, "share_of_its_oxygens_on_Si": 0.5, "share_of_its_oxygens_on_Hf": 0.4}}, "Si_O_Si_bridges": 42, "oxygens_on_one_Si": 12, "O_O_bonds": 0}, "structure_from_the_learned_potentials": {"cell_angstrom": [10.5, 10.5, 30.0], "elements": "Si Si O O O O Si Si O Si Si Si O O Si O O O O O Si Si Si O Si Si O O Si Si O Si O O O O O Si Si O O O O O O O O O O O Si O Si O O O Si O O O Si O O O O O O O O Si Si O O O O O Hf Hf Hf O O O Hf O O O O O Hf O Hf O Hf O O O O Hf O O Hf O Hf Hf Hf O O Hf Hf O Hf O O O O O Hf O O O O O Hf Hf Hf O Hf O Hf O O O O O O Hf O O O O O Hf O Hf O O Nb O Nb O Y Nb Nb O O O O Y O O O O Nb O O O Nb O O O", "tags": "11101110100010000010101010011111000100001110011001001010010111100110010111211111121212222121212112221222111211222212111221212112221111222222112111111111111111111111111111", "positions_angstrom": [[2.217, 1.183, 12.044], [7.892, 1.225, 9.354], [2.39, 5.829, 9.785], [2.651, 1.291, 7.413], [3.761, 8.868, 13.76], [7.467, 9.897, 12.324], [4.245, 7.939, 12.475], [8.625, 1.405, 6.303], [8.412, 7.418, 12.871], [2.862, 2.906, 7.343], [1.826, 6.92, 8.696], [10.411, 3.842, 6.254], [3.454, 6.55, 12.661], [6.499, 3.457, 7.577], [7.624, 4.631, 7.621], [4.256, 3.054, 6.422], [7.015, 5.874, 6.797], [8.949, 10.359, 5.881], [5.834, 7.833, 12.473], [7.37, 8.236, 5.755], [8.379, 0.724, 12.204], [3.783, 0.12, 7.45], [3.514, 4.616, 9.992], [3.461, 9.398, 6.419], [7.353, 8.279, 12.036], [7.291, 8.768, 8.961], [8.755, 1.414, 7.946], [10.088, 4.745, 16.416], [0.319, 1.614, 13.524], [6.701, 4.113, 10.117], [9.688, 0.531, 13.141], [7.002, 3.487, 13.099], [2.096, 7.242, 5.55], [6.136, 8.044, 8.071], [7.091, 1.838, 5.817], [5.526, 3.085, 13.683], [9.135, 4.276, 7.166], [0.604, 6.722, 6.037], [6.324, 7.329, 6.608], [3.176, 3.6, 8.802], [3.744, 1.624, 12.315], [2.026, 5.48, 14.821], [6.94, 2.49, 9.83], [7.843, 4.937, 9.184], [9.776, 2.42, 5.672], [7.477, 8.072, 10.409], [1.635, 8.358, 9.482], [1.421, 3.504, 6.836], [3.222, 7.095, 7.873], [0.985, 2.269, 12.127], [3.409, 7.758, 6.395], [8.639, 8.682, 8.002], [9.664, 6.168, 17.13], [4.869, 7.239, 5.886], [3.73, 8.646, 11.13], [10.0, 7.893, 5.772], [8.78, 8.806, 6.354], [2.069, 0.131, 10.847], [7.026, 10.352, 9.209], [6.99, 4.321, 11.704], [4.12, 2.298, 13.783], [9.843, 7.297, 15.904], [3.134, 4.127, 11.487], [5.224, 0.85, 7.226], [3.758, 9.966, 8.911], [1.721, 0.617, 13.585], [5.172, 4.725, 9.901], [0.204, 5.249, 5.417], [0.657, 6.54, 7.655], [2.781, 9.382, 10.058], [5.748, 2.313, 6.705], [8.845, 0.98, 10.66], [3.691, 5.97, 20.714], [3.792, 2.502, 20.698], [7.931, 2.495, 24.578], [8.676, 10.453, 19.814], [7.501, 5.9, 19.372], [4.919, 4.261, 20.395], [4.789, 7.792, 20.393], [2.892, 6.002, 17.169], [0.621, 9.377, 20.827], [2.681, 5.999, 24.572], [10.065, 7.604, 20.425], [10.372, 2.498, 24.521], [7.687, 2.053, 12.813], [7.933, 5.993, 24.573], [2.674, 9.498, 24.575], [10.326, 7.75, 22.564], [9.077, 7.747, 24.15], [9.003, 2.493, 20.796], [6.49, 9.494, 23.05], [1.061, 2.525, 20.934], [9.078, 0.744, 24.153], [0.741, 9.152, 17.871], [7.603, 4.241, 22.761], [3.548, 4.213, 18.856], [8.027, 6.094, 17.32], [3.824, 0.746, 24.151], [5.076, 0.745, 22.566], [7.606, 0.742, 22.765], [2.358, 2.545, 19.235], [5.077, 7.744, 22.564], [3.824, 7.748, 24.148], [3.827, 4.247, 24.152], [10.311, 0.833, 20.447], [6.234, 5.961, 20.978], [6.494, 0.878, 18.828], [1.241, 6.0, 23.045], [4.516, 7.397, 17.236], [8.958, 5.95, 20.881], [6.491, 5.994, 23.05], [7.604, 7.746, 22.763], [5.076, 4.245, 22.568], [10.328, 0.746, 22.565], [8.161, 7.902, 19.524], [10.373, 5.999, 24.518], [2.304, 5.839, 19.228], [6.216, 9.462, 20.83], [1.327, 0.765, 19.114], [2.354, 7.75, 22.756], [2.356, 0.749, 22.759], [3.686, 9.645, 20.517], [6.49, 2.492, 23.051], [7.72, 2.528, 19.226], [1.238, 9.499, 23.045], [6.318, 2.501, 20.868], [5.008, 0.798, 20.364], [10.368, 9.499, 24.52], [1.241, 2.498, 23.047], [2.679, 2.498, 24.576], [10.471, 6.641, 18.483], [9.778, 2.047, 18.402], [0.996, 6.148, 20.865], [3.092, 7.779, 18.99], [5.115, 9.494, 24.518], [9.078, 4.243, 24.148], [5.121, 2.494, 24.524], [5.123, 5.998, 24.524], [7.926, 9.495, 24.583], [2.355, 4.248, 22.761], [1.074, 4.216, 19.11], [10.126, 4.231, 20.505], [10.327, 4.244, 22.562], [2.647, 9.812, 18.767], [1.176, 9.239, 15.162], [8.03, 2.858, 16.718], [2.807, 4.284, 16.186], [0.552, 5.427, 12.618], [2.286, 5.079, 12.99], [8.308, 9.379, 17.197], [9.422, 5.97, 14.012], [7.322, 9.558, 18.803], [10.169, 9.353, 16.473], [2.952, 3.397, 14.12], [3.98, 1.07, 14.86], [8.753, 4.322, 19.041], [6.341, 4.075, 18.834], [6.533, 4.663, 16.296], [4.53, 3.781, 16.233], [5.501, 6.527, 15.873], [5.476, 6.514, 18.749], [10.461, 2.683, 14.639], [2.903, 9.934, 14.987], [10.083, 0.685, 16.184], [5.539, 8.89, 18.406], [7.695, 4.466, 14.209], [9.849, 2.668, 16.652], [1.78, 2.928, 16.972], [3.414, 9.301, 16.69], [3.767, 0.978, 18.661]]}, "structure_after_r2SCAN": {"cell_angstrom": [10.5, 10.5, 30.0], "elements": "Si Si O O O O Si Si O Si Si Si O O Si O O O O O Si Si Si O Si Si O O Si Si O Si O O O O O Si Si O O O O O O O O O O O Si O Si O O O Si O O O Si O O O O O O O O Si Si O O O O O Hf Hf Hf O O O Hf O O O O O Hf O Hf O Hf O O O O Hf O O Hf O Hf Hf Hf O O Hf Hf O Hf O O O O O Hf O O O O O Hf Hf Hf O Hf O Hf O O O O O O Hf O O O O O Hf O Hf O O Nb O Nb O Y Nb Nb O O O O Y O O O O Nb O O O Nb O O O", "tags": "11101110100010000010101010011111000100001110011001001010010111100110010111211111121212222121212112221222111211222212111221212112221111222222112111111111111111111111111111", "positions_angstrom": [[2.334, 1.167, 11.99], [7.907, 1.213, 9.353], [2.416, 5.825, 9.772], [2.651, 1.291, 7.413], [3.91, 8.899, 13.604], [7.608, 9.818, 12.315], [4.374, 7.88, 12.397], [8.625, 1.405, 6.303], [8.547, 7.319, 12.782], [2.862, 2.906, 7.343], [1.826, 6.92, 8.696], [10.411, 3.842, 6.254], [3.594, 6.501, 12.653], [6.499, 3.457, 7.577], [7.624, 4.631, 7.621], [4.256, 3.054, 6.422], [7.015, 5.874, 6.797], [8.949, 10.359, 5.881], [5.958, 7.762, 12.42], [7.37, 8.236, 5.755], [8.486, 0.659, 12.159], [3.783, 0.12, 7.45], [3.551, 4.621, 9.971], [3.461, 9.398, 6.419], [7.477, 8.203, 12.002], [7.291, 8.768, 8.961], [8.755, 1.414, 7.946], [10.192, 4.724, 16.214], [0.417, 1.619, 13.408], [6.718, 4.098, 10.102], [9.828, 0.486, 13.044], [7.118, 3.426, 13.041], [2.096, 7.242, 5.55], [6.136, 8.044, 8.071], [7.091, 1.838, 5.817], [5.646, 3.035, 13.606], [9.135, 4.276, 7.166], [0.604, 6.722, 6.037], [6.324, 7.329, 6.608], [3.176, 3.6, 8.802], [3.866, 1.593, 12.225], [2.001, 5.384, 14.717], [6.957, 2.474, 9.809], [7.843, 4.937, 9.184], [9.776, 2.42, 5.672], [7.544, 8.041, 10.37], [1.641, 8.348, 9.477], [1.421, 3.504, 6.836], [3.222, 7.095, 7.873], [1.082, 2.223, 11.986], [3.409, 7.758, 6.395], [8.639, 8.682, 8.002], [9.807, 6.158, 16.921], [4.869, 7.239, 5.886], [3.845, 8.498, 11.009], [10.0, 7.893, 5.772], [8.78, 8.806, 6.354], [2.154, 0.016, 10.901], [7.026, 10.352, 9.209], [7.056, 4.286, 11.668], [4.236, 2.269, 13.698], [10.006, 7.273, 15.695], [3.215, 4.065, 11.439], [5.224, 0.85, 7.226], [3.758, 9.966, 8.911], [1.839, 0.69, 13.558], [5.206, 4.73, 9.866], [0.204, 5.249, 5.417], [0.657, 6.54, 7.655], [2.838, 9.309, 10.056], [5.748, 2.313, 6.705], [8.903, 0.94, 10.607], [3.866, 5.915, 20.481], [3.964, 2.469, 20.445], [8.117, 2.461, 24.32], [8.82, 10.491, 19.538], [7.682, 5.883, 19.142], [5.088, 4.222, 20.136], [4.957, 7.742, 20.161], [3.043, 5.984, 16.944], [0.821, 9.342, 20.545], [2.867, 5.966, 24.314], [10.233, 7.578, 20.19], [10.559, 2.464, 24.263], [7.794, 1.989, 12.756], [8.119, 5.96, 24.315], [2.86, 9.465, 24.318], [10.512, 7.717, 22.306], [9.263, 7.713, 23.893], [9.175, 2.472, 20.561], [6.676, 9.461, 22.793], [1.23, 2.499, 20.676], [9.264, 0.71, 23.895], [0.854, 9.121, 17.647], [7.79, 4.208, 22.503], [3.703, 4.174, 18.589], [8.172, 6.1, 17.103], [4.011, 0.712, 23.893], [5.263, 0.711, 22.308], [7.792, 0.709, 22.507], [2.515, 2.501, 18.999], [5.263, 7.71, 22.306], [4.011, 7.714, 23.89], [4.013, 4.213, 23.894], [10.467, 0.811, 20.2], [6.4, 5.93, 20.72], [6.634, 0.842, 18.573], [1.427, 5.966, 22.787], [4.655, 7.368, 16.998], [9.128, 5.927, 20.642], [6.677, 5.96, 22.792], [7.791, 7.712, 22.505], [5.263, 4.212, 22.31], [10.514, 0.712, 22.307], [8.343, 7.896, 19.294], [10.56, 5.965, 24.26], [2.472, 5.808, 19.008], [6.404, 9.423, 20.558], [1.483, 0.736, 18.881], [2.541, 7.716, 22.499], [2.542, 0.716, 22.501], [3.868, 9.595, 20.305], [6.676, 2.458, 22.793], [7.885, 2.478, 18.99], [1.424, 9.466, 22.788], [6.49, 2.469, 20.605], [5.167, 0.761, 20.114], [10.555, 9.466, 24.262], [1.428, 2.464, 22.79], [2.866, 2.465, 24.319], [10.623, 6.609, 18.263], [9.978, 2.022, 18.202], [1.168, 6.121, 20.617], [3.261, 7.731, 18.777], [5.302, 9.461, 24.26], [9.264, 4.21, 23.89], [5.308, 2.461, 24.267], [5.309, 5.965, 24.266], [8.112, 9.462, 24.326], [2.542, 4.214, 22.503], [1.238, 4.192, 18.859], [10.292, 4.204, 20.255], [10.514, 4.21, 22.304], [2.766, 9.754, 18.6], [1.328, 9.165, 14.945], [8.166, 2.78, 16.572], [2.953, 4.225, 16.046], [0.671, 5.427, 12.416], [2.37, 5.068, 12.902], [8.468, 9.367, 16.948], [9.595, 5.846, 13.897], [7.465, 9.529, 18.565], [10.303, 9.335, 16.24], [3.072, 3.379, 14.013], [4.119, 1.044, 14.766], [8.905, 4.288, 18.81], [6.502, 4.051, 18.579], [6.652, 4.614, 16.164], [4.666, 3.703, 16.064], [5.608, 6.454, 15.646], [5.639, 6.485, 18.497], [10.522, 2.772, 14.421], [3.027, 9.916, 14.854], [10.291, 0.693, 15.918], [5.71, 8.857, 18.138], [7.839, 4.386, 14.132], [9.992, 2.644, 16.464], [1.917, 2.849, 16.763], [3.536, 9.255, 16.529], [3.911, 0.905, 18.442]]}, "run_times": ["melt and quench of 2 cells with the learned potential PET-MAD, 64 runs (170 atoms): 3,307 to 7,091 s each on 4 vCPUs (AMD EPYC, Intel Xeon).", "r²SCAN relaxation, 127 runs (170 atoms): 112 to 1,051 s each on 16 vCPUs (AMD EPYC, Intel Xeon).", "HSE06 single point, 4 runs (170 atoms): 429 to 949 s each on 16 vCPUs (AMD EPYC, Intel Xeon)."]}